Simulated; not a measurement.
{"formula": "KCu2H3P2O8F2", "space_group": "C2/m", "property": "orbital make-up of the electronic states", "method": {"name": "r²SCAN+U (U = 3 eV on Cu), with Löwdin's projections of the states", "program": "our DFT code", "known_error": "In our tests on eleven compounds of Cr to Ni, VASP's U, which acts on other orbitals than our DFT code's, gave the d states 1 to 9 points more of the valence edge, in one made the lowest empty state another band's, and moved the d states' centre up by up to 0.4 eV and the anion's p down by up to 0.6 in the five where those were compared, while another choice of orbitals often changes a share by 10 to 60% of itself."}, "notes": ["Our DFT code projects the states on free atoms' orbitals, made orthogonal by Löwdin's method, and our own script averages over energy, so counts and shares are approximate.", "A shell's centre is the mean energy of the middle 80% of its filled states, over all its element's atoms, and its marks are the means around their 10% and 90% points. Its count includes its share of the bonds, so a formally empty shell has one too.", "What a shell has below the lowest energy that is counted, as in the 2s bands of N, O and F, is left out, so its count can be short.", "Energies are from the valence-band top, and states are counted down to −12 eV, or −17 for K 3p. A shell may have gaps between its marks, so its centre is a mean and needn't be a level. Weight in a distant band can pull a mark far out, and the centre too.", "The U lowers the filled states of the shell that it acts on and raises the empty ones, so these figures depend on its size.", "The shares of the highest filled and the lowest empty state are means over any states that are degenerate with them. Those within 0.3 eV can differ, since a flatter band nearby can outweigh that state.", "The rest of the states lies in shells that aren't named, such as most elements' outer s, or in no orbital, as between the atoms. Most metals' empty p shells aren't projected on, so their neighbours' counts and shares take in part of that weight.", "The remaining notes are on the crystal's structure and ground state.", "In our tests on ten oxides and oxychlorides of divalent Cu, the gap in r²SCAN with a U missed measured ones by 0.4 eV on average, and was from 1.0 too narrow to 0.4 too wide.", "r²SCAN+U can choose the wrong magnetic order, or give one to a crystal that really has none."], "caution": "The crystal's structure or ground state is in some doubt; see the notes after the results.", "structure": {"cell": {"a": 9.064, "b": 6.356, "c": 7.802, "beta": 118.01}, "sites": [["K", "2a", 0, 0, 0], ["Cu", "4f", 0.25, 0.25, 0.5], ["H", "2c", 0, 0, 0.5], ["H", "4i", 0.1959, 0, 0.7084], ["P", "4i", 0.4347, 0, 0.2394], ["O", "4i", 0.1509, 0, 0.5688], ["O", "4i", 0.3129, 0, 0.3196], ["O", "8j", 0.0349, 0.299, 0.2715], ["F", "4i", 0.317, 0, 0.0083]], "relaxed_in": "r²SCAN+U (U = 3 eV on Cu)", "starting_structure": "a calculated one from the Materials Project"}, "values": {"filled_shells": {"K 3p": {"electrons_per_atom": 6.0, "centre_eV": -11.16, "lower_mark_eV": -11.2, "upper_mark_eV": -11.1}, "Cu 3d": {"electrons_per_atom": 9.2, "centre_eV": -3.18, "lower_mark_eV": -5.5, "upper_mark_eV": -1.2}, "H 1s": {"electrons_per_atom": 0.3, "centre_eV": -7.21, "lower_mark_eV": -8.3, "upper_mark_eV": -4.3}, "P 3p": {"electrons_per_atom": 1.1, "centre_eV": -5.3, "lower_mark_eV": -7.7, "upper_mark_eV": -2.3}, "O 2p": {"electrons_per_atom": 5.1, "centre_eV": -3.3, "lower_mark_eV": -6.8, "upper_mark_eV": -0.8}, "F 2p": {"electrons_per_atom": 5.6, "centre_eV": -5.66, "lower_mark_eV": -8.8, "upper_mark_eV": -3.6}}, "shares_within_0.3_eV_of_the_valence_band_top_percent": {"O 2p": 71, "Cu 3d": 26, "the rest": 2}, "shares_within_0.3_eV_of_the_conduction_band_bottom_percent": {"Cu 3d": 73, "O 2p": 21, "P 3p": 1, "F 2p": 1, "the rest": 5}, "shares_of_the_highest_filled_state_percent": {"O 2p": 76, "Cu 3d": 23, "the rest": 1}, "shares_of_the_lowest_empty_state_percent": {"Cu 3d": 73, "O 2p": 19, "P 3p": 1, "F 2p": 1, "the rest": 5}}, "ground_state": {"method": "r²SCAN+U", "program": "our DFT code", "energy_above_hull_meV_per_atom": 2, "magnetic_order": "antiferromagnetic", "kind_of_order_is_decided_in_this_method": false}, "notes_on_the_results": {"notes": ["The highest energy at which K 3p holds most of the states is −11.09 eV, and the next band begins 1.80 eV above that.", "The remaining notes are on the crystal's structure and ground state.", "The magnetic order is undecided, since the lowest states are too close to rank with confidence.", "The gap depends on the order: in r²SCAN+U and on the same k-points, another state, with a net moment of 2.0 μB per formula unit, has a gap that is 0.27 eV narrower.", "The electrons with a U may settle in several states, and this is the lowest that a search found in this cell."]}, "run_times": {"this_property": ["Our DFT code, r²SCAN+U single point with density of states (18 atoms, 6×6×6 k-mesh, 12×12×12 k-mesh for the density of states, spin-polarised): 10 min on 16 vCPUs (AMD EPYC)."]}}